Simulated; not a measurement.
{"formula": "PrAu2Si2", "space_group": "I4/mmm", "property": "shifts of the vibrations at Γ with pressure", "method": {"name": "harmonic modes at Γ, from force constants by perturbation theory in r²SCAN, in cells with 2% less and more volume, with the shape and atoms relaxed", "program": "Our DFT code, with our own scripts for the modes and their slopes", "known_error": "In our only test on a metal, Sb, the slope was nearly twice the measured one, while in 14 insulators without moments, half of 62 measured slopes, all under 10 cm⁻¹ per GPa, were met within 0.4."}, "notes": ["A Grüneisen parameter is −d ln ν/d ln V, and a slope is that times the frequency over the bulk modulus, both at zero pressure and 0 K.", "In our tests, two codes' Grüneisen parameters differed by up to 0.15 for lines above 170 cm⁻¹, and mostly by up to 0.4 for those from 90 to 150, and none under 90 was compared. For a line near 90 cm⁻¹ that pressure softens fast, they were −5.9 and −4.4.", "In our tests on 20 non-magnetic metals in r²SCAN, 1.5 times the k-points along each axis changed the highest line's Grüneisen parameter by 3% or less in 18, and by 10 and 14% in the other two.", "The k-points can move a metal's low modes far: in our tests a denser mesh raised one by half in one metal, and made a large imaginary one real in another.", "Our tests of these vibrations against measurement had no crystal with a partly filled 4f shell in the core.", "The values leave out spin–orbit coupling.", "The remaining notes are on the crystal's structure and ground state.", "Pr is calculated as trivalent, with its 4f electrons held in the core, so their moment and levels are left out. Its PAW file is pslibrary's, regenerated with an added f projector that was set by agreement with VASP.", "The ground state's values with spin–orbit coupling are our DFT code's without it, plus the changes that VASP finds in r²SCAN, since our DFT code can't add it with our PAW files that hold 4f electrons in the core."], "caution": "Some of these results are doubtful; see the notes after them.", "structure": {"cell": {"a": 4.329, "c": 10.248}, "sites": [["Pr", "2a", 0, 0, 0], ["Au", "4d", 0, 0.5, 0.25], ["Si", "4e", 0, 0, 0.3853]], "relaxed_in": "r²SCAN", "starting_structure": "a measured one from the Crystallography Open Database"}, "values": {"highest_mode_slope_cm-1_per_GPa": 7.3, "highest_mode_gruneisen_parameter": 2.04, "least_gruneisen_parameter_of_modes_from_50_cm-1": 1.76, "modes": [{"frequency_cm-1": 59, "symmetry": "B1g", "allowed_in": "Raman", "gruneisen_parameter": 4.4, "slope_cm-1_per_GPa": 2.2, "kinetic_energy_and_motion": "Au 100%"}, {"frequency_cm-1": 69, "symmetry": "Eg", "allowed_in": "Raman", "gruneisen_parameter": 3.5, "slope_cm-1_per_GPa": 2.0, "kinetic_energy_and_motion": "Au 92%"}, {"frequency_cm-1": 93, "symmetry": "Eu", "allowed_in": "infrared", "gruneisen_parameter": 2.8, "slope_cm-1_per_GPa": 2.2, "kinetic_energy_and_motion": "Pr 70%, Au 29%"}, {"frequency_cm-1": 121, "symmetry": "A2u", "allowed_in": "infrared", "gruneisen_parameter": 2.7, "slope_cm-1_per_GPa": 2.7, "kinetic_energy_and_motion": "Pr 75%, Au 24%"}, {"frequency_cm-1": 198, "symmetry": "A2u", "allowed_in": "infrared", "gruneisen_parameter": 2.44, "slope_cm-1_per_GPa": 4.0, "kinetic_energy_and_motion": "Si 90%"}, {"frequency_cm-1": 227, "symmetry": "Eu", "allowed_in": "infrared", "gruneisen_parameter": 2.59, "slope_cm-1_per_GPa": 4.9, "kinetic_energy_and_motion": "Si 90%"}, {"frequency_cm-1": 268, "symmetry": "Eg", "allowed_in": "Raman", "gruneisen_parameter": 1.76, "slope_cm-1_per_GPa": 4.0, "kinetic_energy_and_motion": "Si 92%"}, {"frequency_cm-1": 427, "symmetry": "A1g", "allowed_in": "Raman", "gruneisen_parameter": 2.04, "slope_cm-1_per_GPa": 7.3, "kinetic_energy_and_motion": "Si 100%; stretches Si–Si"}], "bulk_modulus_GPa": 120, "percent_change_of_axes_for_1_percent_of_volume": {"a": 0.39, "c": 0.21}}, "ground_state": {"method": "r²SCAN", "program": "our DFT code", "energy_above_hull_meV_per_atom": 0, "magnetic_order_without_4f_moments": "none"}, "notes_on_the_results": {"notes": ["If it's really a metal, free electrons largely hide the infrared lines.", "A separate calculation of its harmonic spectrum, by frozen waves, found no imaginary mode at its own wavevectors."]}, "run_times": {"this_property": ["Our DFT code, r²SCAN relaxation in a fixed cell, 4 runs (5 atoms, 972 k-points): from 14 s (1 step) to 25 s (3 steps) on 4 vCPUs (Intel Xeon), summing to 83 s.", "Our DFT code, r²SCAN relaxation in a fixed cell (5 atoms, 972 k-points, 1 step): 6 s on 16 vCPUs (Intel Xeon).", "Our DFT code, r²SCAN DFPT Γ-point phonons with their ground state, 3 runs (5 atoms, 972 k-points): 2.0 to 2.2 min each on 16 vCPUs (Intel Xeon), summing to 6.4 min.", "Together these used 1.8 vCPU-hours."]}}